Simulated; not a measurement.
{"formula": "Cu2ZnGeSe4", "space_group": "I-4", "property": "the band gap in LAK, TASK, mTASK or HLE17, semilocal stand-ins for a hybrid", "method": {"name": "a meta-GGA made for gaps, starting from the crystal as relaxed in r²SCAN", "program": "VASP 6.6.1", "settings": {"functional": "TASK"}, "run_in": "TASK", "in_general": "Each meta-GGA is self-consistent on the ground state's structure and magnetic order, without spin–orbit coupling. Against measured gaps, our mean signed errors for s–p semiconductors and for insulators over 4.5 eV were: TASK +0.1 and −0.5 eV, mTASK +0.4 and +0.5, LAK −0.2 and −2.4, HLE17 −0.3 and −1.7, and r²SCAN −0.6 and −2.5. All were low for oxides with empty d shells, and TASK averaged −0.7 in oxides and fluorides. VASP gives the levels, and our own scripts find the band edges. Any check in GPAW calls Libxc through a wrapper of our own for LAK and HLE17, and makes some of its PAW files afresh."}, "values": {"band_gap_in_TASK_in_eV": 0.69, "excess_of_the_least_direct_gap_over_the_band_gap_in_TASK_in_eV": 0}, "structure": {"cell": {"a": 5.599, "c": 11.109}, "sites": [["Cu", "2a", 0, 0, 0], ["Cu", "2c", 0, 0.5, 0.25], ["Zn", "2b", 0, 0, 0.5], ["Ge", "2d", 0, 0.5, 0.75], ["Se", "8g", 0.2462, 0.2452, 0.1256]], "relaxed_in": "r²SCAN", "starting_structure": "a calculated one from the Open Quantum Materials Database"}, "notes_on_the_results": {"notes": ["Band gap in TASK, by VASP, on the structure that r²SCAN gave: 0.69 eV, direct, at Γ.", "Band gap in r²SCAN itself, by our DFT code in the ground state: 0.31 eV, direct, at Γ."]}, "run_times": {"this_calculation": ["VASP, TASK ground state and band-edge search (8 atoms, 128 k-points): 5.2 min on 16 vCPUs (AMD EPYC)."]}}